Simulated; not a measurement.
{"formula": "Sc6ZnAl3", "space_group": "P2_1/m", "property": "electric field gradients and quadrupole couplings", "method": {"name": "r²SCAN", "program": "dft", "known_error": "In our tests on 74 crystals, none a known magnet or with a U, 83 quadrupole couplings lay typically 10% from the measured ones, but small ones can be far off, and in four salts with nearly degenerate d orbitals Fe's Mössbauer splittings were mostly 1.6 to 3 times too large."}, "notes": ["The gradients are for atoms at rest. Vzz is the tensor's principal value of largest size. A coupling is the size of eQVzz/h, for the isotope's tabulated quadrupole moment Q (Stone, IAEA, INDC(NDS)-0833, 2021). A site's number counts its element's sites in the structure's order.", "The gradients are those of the magnetic state, whose order, uneven filling of the orbitals or slight distortion can give a site a gradient or an asymmetry that the structure's symmetry forbids. Where it makes a site's atoms differ, the largest is given. An NQR line leaves out the hyperfine field of that order, which would split it."], "caution": "Some of these results are doubtful; see the notes after them.", "structure": {"cell": {"a": 8.352, "b": 4.831, "c": 10.615, "beta": 109.07}, "sites": [["Sc", "2e", 0.0385, 0.25, 0.4188], ["Sc", "2e", 0.2559, 0.25, 0.0027], ["Sc", "2e", 0.3607, 0.25, 0.3334], ["Sc", "2e", 0.4012, 0.25, 0.6281], ["Sc", "2e", 0.6582, 0.25, 0.1958], ["Sc", "2e", 0.8339, 0.25, 0.833], ["Zn", "2e", 0.5394, 0.25, 0.9027], ["Al", "2e", 0.1106, 0.25, 0.7183], ["Al", "2e", 0.7285, 0.25, 0.5299], ["Al", "2e", 0.9712, 0.25, 0.1256]], "relaxed_in": "r²SCAN", "starting_structure": "a calculated one from the Alexandria database"}, "values": {"sites": {"Sc1": {"Vzz_1e21_V_per_m2": -0.98, "asymmetry": 0.38, "isotope": "45Sc", "quadrupole_coupling_size_MHz": 5.22, "highest_NQR_line_MHz": 1.1}, "Sc2": {"Vzz_1e21_V_per_m2": 0.62, "asymmetry": 0.96, "isotope": "45Sc", "quadrupole_coupling_size_MHz": 3.3, "highest_NQR_line_MHz": 0.636}, "Sc3": {"Vzz_1e21_V_per_m2": -1.73, "asymmetry": 0.78, "isotope": "45Sc", "quadrupole_coupling_size_MHz": 9.21, "highest_NQR_line_MHz": 1.85}, "Sc4": {"Vzz_1e21_V_per_m2": -1.58, "asymmetry": 0.29, "isotope": "45Sc", "quadrupole_coupling_size_MHz": 8.41, "highest_NQR_line_MHz": 1.79}, "Sc5": {"Vzz_1e21_V_per_m2": 0.85, "asymmetry": 0.45, "isotope": "45Sc", "quadrupole_coupling_size_MHz": 4.53, "highest_NQR_line_MHz": 0.95}, "Sc6": {"Vzz_1e21_V_per_m2": 1.58, "asymmetry": 0.81, "isotope": "45Sc", "quadrupole_coupling_size_MHz": 8.39, "highest_NQR_line_MHz": 1.67}, "Zn": {"Vzz_1e21_V_per_m2": -1.43, "asymmetry": 0.24, "isotope": "67Zn", "quadrupole_coupling_size_MHz": 4.21, "highest_NQR_line_MHz": 1.25}, "Al1": {"Vzz_1e21_V_per_m2": -1.08, "asymmetry": 0.88, "Vzz_axis": "at 29° to its shortest bond (to Sc)", "isotope": "27Al", "quadrupole_coupling_size_MHz": 3.84, "highest_NQR_line_MHz": 1.04}, "Al2": {"Vzz_1e21_V_per_m2": -1.7, "asymmetry": 0.33, "Vzz_axis": "along b", "isotope": "27Al", "quadrupole_coupling_size_MHz": 6.02, "highest_NQR_line_MHz": 1.77}, "Al3": {"Vzz_1e21_V_per_m2": -1.35, "asymmetry": 0.24, "Vzz_axis": "at 59° to its shortest bond (to Sc)", "isotope": "27Al", "quadrupole_coupling_size_MHz": 4.8, "highest_NQR_line_MHz": 1.42}}}, "ground_state": {"method": "r²SCAN", "program": "dft", "energy_above_hull_meV_per_atom": 37, "magnetic_order": "antiferromagnetic", "kind_of_order_is_decided_in_this_method": false}, "notes_on_the_results": {"notes": ["By Löwdin's projections, Al1's p orbital along the axis of Vzz holds 0.92 electrons, and the two across it 0.87 each on average; Al2's p orbital along the axis of Vzz holds 1.02 electrons, and the two across it 0.90 each on average; Al3's p orbital along the axis of Vzz holds 1.02 electrons, and the two across it 0.84 each on average. These counts move charge from anions to cations, so they compare only between sites with like neighbours, and to about 0.03 electron. In our tests an imbalance of under 0.2 electron followed the gradient poorly.", "At Sc1, Sc2, Sc3, Sc4, Sc5, Sc6 and Zn, a coarser mesh of k-points may change the gradient by up to a quarter, or by 0.04 × 10²¹ V/m² where it is small.", "Where the asymmetry is near 1, Vzz's sign and axis say little.", "The remaining notes are on the crystal's structure and ground state.", "The magnetic order is undecided, since the lowest states are too close to rank with confidence. DFT often gives a metal weak moments that the real one lacks, so this one's may not be real."]}, "run_times": {"this_property": ["r²SCAN single point with electric field gradients, 2 runs (40 atoms, spin-polarised): 2.1 min (72 k-points) and 2.9 min (140 k-points) on 16 vCPUs (Intel Xeon).", "r²SCAN single point (40 atoms, 120 k-points, spin-polarised): 4.7 min on 16 vCPUs (Intel Xeon).", "Together these used 2.6 vCPU-hours."]}}